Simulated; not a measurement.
{"formula": "YGaF6", "space_group": "C2/m", "property": "band gap under pressure", "method": {"name": "r²SCAN+rVV10, from cells of slightly less and more volume with the shape and atoms relaxed, at 0 K", "program": "dft", "known_error": "In our tests of r²SCAN on nine mostly stiff crystals without moments, the gap's dE/d ln V was on average 1.0 eV from the measured one and its dE/dP 7 meV per GPa, though a soft crystal's error per GPa can be many times that."}, "notes": ["Its molecules, chains or layers are only weakly bound to one another, so the modulus, and any slope per GPa, is rough.", "The remaining notes are on the crystal's structure and ground state.", "The gap of a halide in r²SCAN+rVV10 is typically 25 to 35% too narrow, by our tests."], "caution": "Some of these results are doubtful; see the notes after them.", "values": {"gap_slope_with_pressure_meV_per_GPa": 28.4, "gap_slope_with_log_volume_eV": -1.04, "least_direct_gap_slope_with_log_volume_eV": -1.47, "hydrostatic_bulk_modulus_GPa": 36.7}, "structure": {"cell": {"a": 5.285, "b": 7.758, "c": 4.99, "beta": 101.28}, "sites": [["Y", "2a", 0, 0, 0], ["Ga", "2d", 0, 0.5, 0.5], ["F", "4i", 0.2274, 0, 0.6871], ["F", "8j", 0.1848, 0.3395, 0.7541]], "relaxed_in": "r²SCAN+rVV10", "starting_structure": "a calculated one from the Alexandria database"}, "ground_state": {"method": "r²SCAN+rVV10", "program": "dft", "energy_above_hull_meV_per_atom": 119, "band_gap_eV": 7.0, "magnetic_order": "none"}, "notes_on_the_results": {"notes": ["With 2% less and more volume (steps of 0.02 in ln V), and the shape and atoms relaxed, the pressure changes by +0.78 and −0.69 GPa, which is a bulk modulus of 36.7 GPa. Each 1% of volume changes a by 0.02%, b by 0.73% and c by 0.29%, and the angles too.", "The r²SCAN+rVV10 gap changes by +22 meV when squeezed and by −20 meV when stretched, so dE/d ln V is −1.04 eV and dE/dP is 28.4 meV per GPa.", "The least direct gap changes by +31 meV when squeezed and by −28 meV when stretched, so its dE/d ln V is −1.47 eV and its dE/dP is 40.2 meV per GPa.", "In this method a strain lowers the structure's energy, so it is mechanically unstable, and these results are for it with its symmetry kept.", "The remaining notes are on the crystal's structure and ground state.", "Another structure of this formula, one from Alexandria in space group Fm-3m, lies 41 meV per atom below the crystal."]}, "run_times": {"this_property": ["r²SCAN+rVV10 relaxation in a fixed cell, 9 runs (8 atoms, 392 k-points): from 7 s (1 step) to 16 s (3 steps) on 16 vCPUs, summing to 1.9 min.", "r²SCAN+rVV10 single point with band energies, 3 runs (8 atoms, 96 k-points, bands at 83 k-points): 9 to 11 s each on 4 vCPUs (Intel Xeon), summing to 31 s.", "Together these used 32 vCPU-minutes."]}}